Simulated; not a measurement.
{"formula": "CuZnAuF6", "space_group": "C2/c", "property": "electric field gradients and quadrupole couplings", "method": {"name": "r²SCAN", "program": "dft", "known_error": "These runs use the DFT code's usual PAW data, as the ground state did."}, "notes": ["The gradients are for atoms at rest. Vzz is the tensor's principal value of largest size. A coupling is the size of eQVzz/h, for the isotope's tabulated quadrupole moment Q (Stone, IAEA, INDC(NDS)-0833, 2021). A site's number counts its element's sites in the structure's order.", "Spin–orbit coupling is left out, which can move the gradients at and beside Au. In our tests it moved some heavy elements' by next to nothing, and Bi's in Bi₂Se₃ by over half.", "The gradients are those of the magnetic state, whose order, uneven filling of the orbitals or slight distortion can give a site a gradient or an asymmetry that the structure's symmetry forbids. Where it makes a site's atoms differ, the largest is given. An NQR line leaves out the hyperfine field of that order, which would split it.", "The remaining notes are on the crystal's structure and ground state.", "r²SCAN can choose the wrong magnetic order, or give one to a crystal that really has none."], "caution": "Some of these results are doubtful; see the notes after them.", "values": {"sites": {"Cu": {"Vzz_1e21_V_per_m2": -19.4, "asymmetry": 0.05, "isotope": "63Cu", "quadrupole_coupling_size_MHz": 103, "highest_NQR_line_MHz": 51.6}, "Zn": {"Vzz_1e21_V_per_m2": 5.14, "asymmetry": 0.34, "isotope": "67Zn", "quadrupole_coupling_size_MHz": 15.2, "highest_NQR_line_MHz": 4.45}, "Au": {"Vzz_1e21_V_per_m2": -21.6, "asymmetry": 0.4, "Vzz_axis": "at 88° to its shortest bond (to F)", "isotope": "197Au", "quadrupole_coupling_size_MHz": 286, "highest_NQR_line_MHz": 147}, "F1": {"Vzz_1e21_V_per_m2": -8.23, "asymmetry": 0.83}, "F2": {"Vzz_1e21_V_per_m2": 14.6, "asymmetry": 0.45}, "F3": {"Vzz_1e21_V_per_m2": -11.6, "asymmetry": 0.94}}}, "structure": {"cell": {"a": 5.656, "b": 8.712, "c": 9.724, "beta": 95.74}, "sites": [["Cu", "4e", 0, 0.3284, 0.25], ["Zn", "4e", 0, 0.6639, 0.25], ["Au", "4a", 0, 0, 0], ["F", "8f", 0.1078, 0.4883, 0.1415], ["F", "8f", 0.1301, 0.1796, 0.6275], ["F", "8f", 0.1527, 0.1737, 0.1471]], "relaxed_in": "r²SCAN", "starting_structure": "a calculated one from the Alexandria database"}, "ground_state": {"method": "r²SCAN", "program": "dft", "energy_above_hull_meV_per_atom": 81, "magnetic_order": "antiferromagnetic"}, "notes_on_the_results": {"notes": ["By Löwdin's projections in the DFT code, Au's d orbitals hold 9.24 electrons, and dxy + dx²−y² − (dxz + dyz)/2 − dz² is −0.59, with z along the axis of Vzz. These counts move charge from anions to cations, so they compare only between sites with like neighbours, and to about 0.03 electron. A positive imbalance makes Vzz more positive, but uneven p orbitals, which aren't counted, often outweigh it.", "The gradient at Au is less sure than the known error says. Those of linear gold(I) were 11 to 38% too small, and those of square-planar gold(III) up to 1.9 mm/s off, most of all where the measured one is near zero.", "Where the asymmetry is near 1, Vzz's sign and axis say little.", "The remaining notes are on the crystal's structure and ground state.", "The crystal's relaxation began in space group P-31c with 18 atoms in the primitive cell, and didn't keep that symmetry.", "Against the structure on which the magnetic orders were first compared, the lowest one's relaxation strains the crystal by up to 9.7% and shifts atoms by up to 0.33 Å.", "Without a U, the gap in r²SCAN of a compound with moments on an open d shell can be several times too narrow."]}, "run_times": {"this_property": ["r²SCAN single point with electric field gradients (36 atoms, 250 k-points, spin-polarised): 3.1 min on 16 vCPUs (Intel Xeon).", "r²SCAN single point (36 atoms, 250 k-points, spin-polarised): 3.6 min on 16 vCPUs (AMD EPYC).", "Together these used 1.8 vCPU-hours."]}}